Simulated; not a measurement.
{"formula": "CuAsSe", "space_group": "Pbcn", "property": "lattice thermal conductivity", "of": {"temperature_K": 300}, "method": {"name": "the phonons' Boltzmann equation with three-phonon, four-phonon and isotope scattering but none by electrons, and wave-like tunnelling between branches, on forces from r²SCAN", "program": "The DFT code, phono3py 4.13 and FourPhonon 1.3, with our own scripts for the force constants", "known_error": "In our test of r²SCAN near 300 K on 44 crystals that are bonded in three dimensions, it lay typically 13% above single crystals' measured values and 50% above polycrystals', and one in ten was off by a factor of 2. None of those was a metal or a magnet, or held hydrogen."}, "notes": ["The conductivity is a mean over directions, for the perfect lattice as it is at 0 K, whether or not that survives to this temperature.", "The force constants were fitted to the forces in 36 randomly displaced supercells, without the long-range forces of Born charges, which need a gap.", "In r²SCAN the crystal has no gap, or one of under 0.1 eV. Heat that electrons carry, which is most of a good metal's, is left out, and so is their scattering of phonons. In our test, InAs, InSb and black phosphorus, whose calculated gaps are under 0.1 eV, came within 13% of their measured conductivities. Cu, TiC and θ-TaN came within 15% of the lattice's part in published calculations that have that scattering, but W was 4 times as high. Al was about 2 to 3.5 times as high as published even without it. TiN, HfN, TaC and NbC, which were checked for their high values, were 4 to 9 times as high as published lattice parts.", "The strongest bonds set the cubic forces' share, which says little of a loosely held atom.", "The carriers' medians are weighted by the heat that each mode carries, and that of the free path needn't be the product of the other two. These medians follow whichever modes still carry the heat, so more scattering can raise them.", "Branches are counted from the lowest at each wavevector.", "The phonons' mesh has 45 wavevectors, and a listed mode's share of the heat is that of all its equivalent wavevectors together. The modes nearest Γ also stand for the longer waves that the mesh misses, so their shares, and those of the lowest frequencies, depend on the mesh.", "Tunnelling between branches is in the conductivity, and is left out of the shares of the heat and of the medians.", "An element's sites are numbered in the order in which the structure lists them.", "The heat capacity and the diffusivity too are the vibrations' alone.", "The supercells' electrons are smeared by 0.2 eV, which weakens any anomaly that comes from the Fermi surface.", "Wavevectors q are in the reciprocal axes of the conventional cell.", "The remaining notes are on the crystal's structure and ground state.", "r²SCAN puts Cu's and Ag's filled d levels too high, so such a compound's gap is typically 0.6 to 1.1 eV too narrow, and can close."], "caution": "Some of these results are doubtful; see the notes after them.", "values": {"conductivity_W_per_m_K": 3.7, "conductivity_by_axis_W_per_m_K": {"a": 3.7, "b": 3.7, "c": 3.8}, "isotopically_pure_conductivity_W_per_m_K": 3.7, "conductivity_in_100_nm_grains_W_per_m_K": 2.1, "conductivity_by_axis_within_one_100_nm_grain_W_per_m_K": {"a": 2.1, "b": 2.2, "c": 2.0}, "frequency_below_which_heat_is_carried_in_100_nm_grains_cm-1": {"50%": 43, "90%": 105}, "percent_of_heat_by_the_lowest_three_branches_in_100_nm_grains": 38, "lattice_thermal_diffusivity_mm2_per_s": 2.0, "isochoric_heat_capacity_MJ_per_m3_K": 1.84, "heat_carriers": {"median_free_path_nm": 93, "median_speed_km_per_s": 2.0, "median_lifetime_ps": 43, "percent_of_heat_capacity_that_carries_half_the_heat": 0.48}, "frequency_below_which_heat_is_carried_cm-1": {"50%": 31, "90%": 82}, "percent_of_heat_by_frequency_cm-1": {"0 to 20": 12, "20 to 40": 50, "40 to 60": 20, "60 to 80": 7, "80 to 100": 5, "100 to 120": 4, "over 120": 3}, "percent_of_heat_by_branch": {"1": 22, "2": 25, "3": 6, "4": 4, "5": 7, "6": 6, "7 to 216": 29}, "modes_that_carry_the_most_heat": [{"branch": 5, "at": "q = (0, 0, 1/3)", "equivalent_wavevectors": 2, "frequency_cm-1": 26, "speed_km_per_s": 4.3, "lifetime_ps": 80, "percent_of_heat": 5.9}, {"branch": 2, "at": "q = (0, 0, 1/3)", "equivalent_wavevectors": 2, "frequency_cm-1": 12, "speed_km_per_s": 2.0, "lifetime_ps": 270, "percent_of_heat": 4.3}, {"branch": 1, "at": "q = (0, 1/5, 1/3)", "equivalent_wavevectors": 4, "frequency_cm-1": 24, "speed_km_per_s": 2.0, "lifetime_ps": 80, "percent_of_heat": 4.0}, {"branch": 7, "at": "q = (1/3, 0, 0)", "equivalent_wavevectors": 2, "frequency_cm-1": 43, "speed_km_per_s": 4.0, "lifetime_ps": 31, "percent_of_heat": 4.0}, {"branch": 1, "at": "q = (1/3, 0, 1/3)", "equivalent_wavevectors": 4, "frequency_cm-1": 24, "speed_km_per_s": 2.1, "lifetime_ps": 68, "percent_of_heat": 4.0}, {"branch": 2, "at": "q = (1/3, 0, 0)", "equivalent_wavevectors": 2, "frequency_cm-1": 21, "speed_km_per_s": 2.3, "lifetime_ps": 94, "percent_of_heat": 3.9}, {"branch": 2, "at": "q = (1/3, 1/5, 1/3)", "equivalent_wavevectors": 8, "frequency_cm-1": 33, "speed_km_per_s": 2.0, "lifetime_ps": 42, "percent_of_heat": 3.7}, {"branch": 2, "at": "q = (0, 1/5, 1/3)", "equivalent_wavevectors": 4, "frequency_cm-1": 25, "speed_km_per_s": 2.3, "lifetime_ps": 49, "percent_of_heat": 3.4}], "heat_capacity_weighted_anharmonic_linewidth_percent_of_frequency": 1.9, "cubic_forces_at_classical_thermal_displacements_percent_of_harmonic": 22, "four_phonon_percent_of_heat_carrying_phonons_scattering": 11, "tunnelling_percent_of_conductivity": 10}, "structure": {"cell": {"a": 11.785, "b": 6.786, "c": 19.265}, "sites": [["Cu", "8d", 0.1674, 0.1843, 0.1396], ["Cu", "8d", 0.1684, 0.4759, 0.3056], ["Cu", "8d", 0.1699, 0.1426, 0.4714], ["As", "8d", 0.015, 0.0024, 0.684], ["As", "8d", 0.016, 0.3511, 0.8539], ["As", "8d", 0.0167, 0.3225, 0.5169], ["Se", "8d", 0.1656, 0.1434, 0.3471], ["Se", "8d", 0.1661, 0.4819, 0.6814], ["Se", "8d", 0.1665, 0.1874, 0.0152]], "relaxed_in": "r²SCAN", "starting_structure": "a measured one from the Crystallography Open Database"}, "ground_state": {"method": "r²SCAN", "program": "dft", "energy_above_hull_meV_per_atom": 0, "magnetic_order": "none"}, "notes_on_the_results": {"notes": ["The conductivity would be 12% higher without four-phonon scattering, and unchanged in the relaxation-time approximation.", "Our own correction for the longest sound waves, which phono3py's mesh samples poorly, gives 19% of the conductivity.", "The grains' walls are taken to scatter every phonon. The conductivity in grains includes 0.39 W/(m K) of tunnelling, which was calculated again with the walls' scattering added to the modes' widths. The values by axis within one grain include tunnelling.", "Tunnelling isn't calculated again for the mean values without four-phonon scattering and with one isotope of each element, but is held at 0.38 W/(m K).", "By the fitted force constants, the lowest optical mode at Γ is 27 cm⁻¹, moving the atoms mostly along b, with 37% of its kinetic energy on Se (19% on Se3 and 10% on Se2), 32% on Cu (17% on Cu3) and 30% on As (17% on As3); and the lowest mode of the waves that double the cell, at q = (0, 0, 1/2), is 15 cm⁻¹, moving the atoms mostly along b, with 36% of its kinetic energy on Se (12% on Se3 and 12% on Se2), 34% on As (11% on As3 and 11% on As2) and 30% on Cu (10% on Cu3). Under 40 cm⁻¹ the fit can be off by tens of cm⁻¹, and can hide a weak instability. A mode can be low because its atoms are heavy, so these shares needn't show which atom is held most loosely.", "In its harmonic spectrum, by frozen waves, a mode at Γ or on the zone's boundary is too soft, beside the calculation's noise, to be sure of its frequency or that it's real."]}, "run_times": {"this_property": ["Drawing of randomly displaced supercells: 8 s on 4 vCPUs (Intel Xeon).", "r²SCAN single point, 38 runs: from 2.9 min (360 atoms, 2 k-points) to 13 min (360 atoms, 4 k-points) on 16 vCPUs (Intel Xeon), summing to 4.3 h.", "r²SCAN single point, out of memory, 2 runs (360 atoms, 2×2×2 k-mesh): 11 to 12 s each on 16 vCPUs (Intel Xeon).", "phono3py and FourPhonon, phonon Boltzmann transport with three-phonon scattering and randomly sampled four-phonon processes, after a fit of force constants to given forces (72 atoms, 45 three-phonon q-points): 19 min on 16 vCPUs (AMD EPYC).", "Together these used 75 vCPU-hours."]}}